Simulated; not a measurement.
{"formula": "BaTaF7", "space_group": "P2_1/m", "property": "lattice thermal conductivity", "of": {"temperature_K": 600}, "method": {"name": "the phonons' Boltzmann equation with three-phonon, four-phonon and isotope scattering, and wave-like tunnelling between branches, on forces from r²SCAN", "program": "The DFT code, phono3py 4.13 and FourPhonon 1.3, with our own scripts for the force constants", "known_error": "In our tests near 300 K, some in PBEsol, crystals that were too anharmonic for this method or had imaginary modes came out at 0.3 to 4 times the measured value."}, "notes": ["The crystal is taken as perfectly ordered, and any mixing of its elements on one kind of site, as in a solid solution, would usually lower the conductivity, and greatly if their masses differ widely.", "An element's sites are numbered in the order in which the structure lists them.", "Wavevectors q are in the reciprocal axes of the conventional cell.", "The values leave out spin–orbit coupling.", "The remaining notes are on the crystal's structure and ground state.", "The gap of a halide in r²SCAN is typically 25 to 35% too narrow, by our tests."], "caution": "Some of these results are doubtful; see the notes after them.", "structure": {"cell": {"a": 4.991, "b": 7.509, "c": 7.006, "beta": 94.13}, "sites": [["Ba", "2e", 0.0342, 0.25, 0.3112], ["Ta", "2e", 0.4571, 0.25, 0.7823], ["F", "2e", 0.1585, 0.25, 0.9423], ["F", "2e", 0.5811, 0.25, 0.5185], ["F", "2e", 0.6251, 0.25, 0.0443], ["F", "4f", 0.1986, 0.0798, 0.6463], ["F", "4f", 0.332, 0.5363, 0.2107]], "relaxed_in": "r²SCAN", "starting_structure": "a guess, made by putting other elements into another crystal's structure, and relaxing or resizing it with learned potentials"}, "values": {"conductivity_W_per_m_K": null}, "ground_state": {"method": "r²SCAN", "program": "dft", "energy_above_hull_meV_per_atom": 7, "magnetic_order": "none"}, "notes_on_the_results": {"notes": ["The conductivity isn't settled, since at 600 K the calculated widths of its phonons are on average 21.1% of their frequencies, counting none as over 100%, and we trust this perturbation theory only up to 8%. Without four-phonon scattering, whose calculated rates are unsure once they are so high, the mean width would be 7.2%. The fitted force constants give no imaginary phonon.", "The solution itself came to 0.64 W/(m K), as a mean over directions. That and the figures below may be far off, and count as no values. In our tests, crystals that were too anharmonic mostly came out at 0.4 to 0.9 times their measured conductivities, but CuI at 4 times. The force constants were fitted to the forces in 78 randomly displaced supercells, with Born charges found by perturbation theory with r²SCAN.", "By direction, the solution came to 0.58 W/(m K) along a, 0.62 along b and 0.71 along c.", "The heat capacity is 2.71 MJ/(m³ K). In displacements as large as classical thermal motion's, the cubic forces are 23% of the harmonic ones. The strongest bonds set that figure, which says little of a loosely held atom. Over all the modes, most of which carry little heat, the phonons' widths are on average 21.1% of their frequencies, and would be 7.2% without four-phonon scattering. Four-phonon collisions make 47% of the scattering of those that carry the heat.", "Half of the heat is carried by phonons below 47 cm⁻¹, and nine tenths below 513, in a spectrum that reaches 655 and whose widest gap runs from 170 to 229. Half is carried by free paths of over 0.93 nm, in modes that hold 1.5% of the heat capacity. Half is carried by phonons that are faster than 1.8 km/s, and half by those that live longer than 0.48 ps. These medians follow whichever modes still carry the heat, so more scattering can raise them.", "By frequency, in steps of 100 cm⁻¹ from zero, the shares of the heat are 69, 6, 6, 5, 3 and 8%, with 3% above 600. By branch, counted from the lowest at each wavevector, the first 6 carry 22, 22, 9, 5, 4 and 2%, and the other 48 together 37%.", "These are the 8 modes with the largest shares of the heat on this mesh of 441 wavevectors, each with its number of equivalent wavevectors, its frequency, speed and lifetime, and their joint share: branch 2 at q = (1/9, 0, 0), ×2, 19 cm⁻¹, 2.7 km/s, 5.0 ps, 2.7%; branch 2 at q = (1/9, 1/7, 0), ×4, 22 cm⁻¹, 2.5 km/s, 3.0 ps, 2.2%; branch 1 at q = (1/9, 0, −1/7), ×2, 18 cm⁻¹, 2.0 km/s, 8.2 ps, 2.0%; branch 2 at q = (0, 0, 1/7), ×2, 16 cm⁻¹, 2.4 km/s, 4.6 ps, 1.9%; branch 1 at q = (0, 0, 1/7), ×2, 12 cm⁻¹, 2.0 km/s, 6.4 ps, 1.8%; branch 1 at q = (1/9, 1/7, −1/7), ×4, 20 cm⁻¹, 1.9 km/s, 4.2 ps, 1.7%; branch 3 at q = (0, 0, 1/7), ×2, 25 cm⁻¹, 3.5 km/s, 1.9 ps, 1.6%; branch 2 at q = (0, 1/7, 0), ×2, 14 cm⁻¹, 2.2 km/s, 5.4 ps, 1.6%. The modes nearest Γ also stand for the longer waves that the mesh misses, so their shares, and those of the lowest frequencies, depend on the mesh. The four-phonon rates are sampled at random, so the lifetime and share of a mode that is scattered mostly that way can be far off.", "It would be 40% higher without four-phonon scattering, the same with one isotope of each element, and the same by relaxation times, which treat every collision as resisting the flow. Tunnelling between modes gives 70% of it, or 0.44 W/(m K), which is left out of the shares of the heat above. Our own correction for the longest sound waves, which phono3py's mesh samples poorly, gives 4% of the conductivity. In grains of 100 nm, whose walls scatter every phonon, it is 0.63 W/(m K), or 98% as much. That includes 0.44 W/(m K) of tunnelling, which was calculated again with the walls' scattering added to the modes' widths. Of the heat in those grains, tunnelling aside, half is carried below 50 cm⁻¹ and nine tenths below 517, and the lowest three branches carry 51%. With tunnelling, the conductivity within such a grain is 0.58 W/(m K) along a, 0.61 along b and 0.70 along c. Tunnelling isn't calculated again for the mean values without four-phonon scattering and with one isotope of each element, but is held at 0.44 W/(m K).", "By the fitted force constants, the lowest optical mode at Γ is 30 cm⁻¹, with 83% of its kinetic energy on F (34% on F5 and 23% on F3) and 11% on Ta; and the lowest mode of the waves that double the cell, at q = (0, 1/2, 0), is 33 cm⁻¹, with 40% of its kinetic energy on Ta, 31% on F and 28% on Ba. Under 40 cm⁻¹ the fit can be off by tens of cm⁻¹, and can hide a weak instability. A mode can be low because its atoms are heavy, so these shares needn't show which atom is held most loosely.", "At 600 K its phonons are strongly damped. Heat then also shifts their frequencies, which is left out, and can change the value by a third or more.", "A separate calculation of its harmonic spectrum, by frozen waves, found no imaginary mode at its own wavevectors.", "The remaining notes are on the crystal's structure and ground state.", "The crystal lies 7 meV per atom above another structure of this formula, one from the Materials Project in space group Pa-3."]}, "run_times": {"this_property": ["Drawing of randomly displaced supercells: 2 s on 4 vCPUs (AMD EPYC).", "r²SCAN single point, 72 runs: from 8 s (72 atoms, 4 k-points) to 20 s (90 atoms, 6 k-points) on 16 vCPUs (AMD EPYC), summing to 14 min.", "r²SCAN single point, 10 runs: from 13 s (54 atoms, 4 k-points) to 21 s (54 atoms, 6 k-points) on 4 vCPUs (AMD EPYC), summing to 2.6 min.", "r²SCAN DFPT permittivity and Born charges with their ground state (18 atoms, 45 k-points, further k-points of its own for the field's response): 13 s on 16 vCPUs (AMD EPYC).", "phono3py and FourPhonon, phonon Boltzmann transport with three-phonon scattering and randomly sampled four-phonon processes, after a fit of force constants to given forces (18 atoms, 441 three-phonon q-points): 7.3 min on 16 vCPUs (AMD EPYC).", "Together these used 6.0 vCPU-hours."]}}